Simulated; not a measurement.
{"formula": "YNiIr2B2", "space_group": "Cmmm", "property": "Bader charges", "method": {"name": "r²SCAN, with Bader's analysis of the density", "program": "our DFT code", "known_error": "In our tests on over 100 crystals, our DFT code's and VASP's mean charges of an element differed by 0.01 e in the median, and by about 0.3 e at most, in perchlorates, where our DFT code's match a calculation with all the electrons."}, "notes": ["A Bader charge is not an oxidation state: in a salt it's usually smaller, and in an alloy it also counts how the atoms share the space.", "Our own script averages the atoms' charges, and gives any maximum of the density on a bond between two like atoms of a non-metal or metalloid to those atoms.", "Electrons between the atoms, as in an electride, count as an atom's unless the density has a maximum there.", "The values leave out spin–orbit coupling."], "values": {"mean_charges_e": {"Y": 1.79, "Ni": -0.05, "Ir": -0.76, "B": -0.12}, "mean_basin_volumes_Å3": {"Y": 13.2, "Ni": 11.1, "Ir": 17.7, "B": 7.8}}, "structure": {"cell": {"a": 5.409, "b": 8.78, "c": 3.177}, "sites": [["Y", "2a", 0, 0, 0], ["Ni", "2c", 0.5, 0, 0.5], ["Ir", "4f", 0.25, 0.25, 0.5], ["B", "4i", 0, 0.3417, 0]], "relaxed_in": "r²SCAN", "starting_structure": "a calculated one, made by putting other elements into a structure from the Materials Project or the Crystallography Open Database and relaxing it with the learned potential PET-OMat"}, "ground_state": {"method": "r²SCAN", "program": "our DFT code", "energy_above_hull_meV_per_atom": 27, "magnetic_order": "none"}, "run_times": {"this_property": ["Our DFT code, r²SCAN single point with Bader charges (6 atoms, 1,152 k-points): 25 s on 4 vCPUs (AMD EPYC)."]}}